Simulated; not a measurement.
{"formula": "Th3P4", "space_group": "I-43d", "property": "Seebeck coefficient against doping and temperature", "of": {"carriers": "holes"}, "method": {"name": "Boltzmann equation at a constant relaxation time, on HSE06's bands with spin–orbit coupling, as our own script fitted them to its levels and r²SCAN's", "program": "The DFT code and BoltzTraP2 26.3.1", "known_error": "In our tests on 16 doped crystals with gaps under 1 eV in r²SCAN, it missed 66 measured coefficients by 20 μV/K in the median, and nine in ten by under 70."}, "notes": ["BoltzTraP2 interpolated the bands from 104 k-points that symmetry leaves distinct, and misses further points near the edges by about 2 meV.", "The undoped values hang on the gap, and the coefficient above all on the assumption that electrons and holes have the same relaxation time. At 300 K they hold only for a perfect crystal, since a real one's defects can outnumber so few carriers. At 300 K the coefficient can be tens of μV/K off, since the sums count no state over 18 kT from the Fermi level.", "Each mass is that of one parabolic band with as many holes and the same conductivity or Seebeck coefficient. Those are of the holes alone, and count the undoped crystal's own among them.", "While one sign of carrier conducts, the coefficient depends on how the relaxation time changes with energy, and not on its length. The second set of values has scattering in proportion to the density of states, which in doped crystals missed measurements by more, nearly always falling short, and sometimes had the wrong sign.", "Doping only moves the Fermi level in the static crystal's bands, which is crude at 10²¹ per cm³. Phonon drag and polarons are left out, and whether the crystal can be so doped or so heated isn't calculated.", "The remaining notes are on the crystal's structure and ground state.", "With spin–orbit coupling a gap in r²SCAN is usually too narrow, so it needn't be nearer the real one than the gap without."], "caution": "Some of these results are doubtful; see the notes after them.", "structure": {"cell": {"a": 8.674}, "sites": [["Th", "12a", 0.375, 0, 0.25], ["P", "16c", 0.078, 0.078, 0.078]], "relaxed_in": "r²SCAN", "starting_structure": "a measured one from the Crystallography Open Database"}, "values": {"net_doping_per_cm3": [1e+18, 1e+19, 1e+20, 1e+21], "seebeck_coefficient_microvolt_per_K": {"300 K": [569, 372, 191, 69], "600 K": [412, 480, 291, 128], "900 K": [-63, 266, 343, 167]}, "seebeck_coefficient_with_scattering_by_density_of_states_microvolt_per_K": {"300 K": [492, 296, 117, 27], "600 K": [-230, 370, 211, 72], "900 K": [-313, -230, 235, 114]}, "conductivity_over_relaxation_time_1e18_per_ohm_m_s": {"300 K": [0.052, 0.51, 4.8, 33], "600 K": [0.054, 0.39, 3.7, 30], "900 K": [0.46, 0.5, 3.2, 27]}, "undoped_seebeck_coefficient_microvolt_per_K": {"300 K": -226, "600 K": -146, "900 K": -104}, "undoped_seebeck_coefficient_with_scattering_by_density_of_states_microvolt_per_K": {"300 K": -833, "600 K": -455, "900 K": -312}, "undoped_conductivity_over_relaxation_time_1e18_per_ohm_m_s": {"300 K": 7.9e-05, "600 K": 0.046, "900 K": 0.48}, "undoped_carriers_of_each_sign_per_cm3": {"300 K": 550000000000000.0, "600 K": 3.7e+17, "900 K": 4.5e+18}, "fermi_level_below_the_valence_band_top_eV": {"300 K": [-0.11, -0.04, 0.03, 0.15], "600 K": [-0.27, -0.16, -0.04, 0.12], "900 K": [-0.36, -0.29, -0.12, 0.09]}, "conductivity_mass_in_electron_masses": {"300 K": [0.54, 0.55, 0.59, 0.86], "600 K": [0.73, 0.73, 0.76, 0.94], "900 K": [0.88, 0.88, 0.9, 1.0]}, "seebeck_mass_in_electron_masses": {"300 K": [1.8, 1.8, 1.9, 2.3], "600 K": [2.1, 2.2, 2.2, 2.4], "900 K": [2.3, 2.3, 2.3, 2.4]}, "highest_power_factor_over_relaxation_time_1e10_W_per_m_K2_s": {"300 K": 19, "600 K": 49, "900 K": 77}, "doping_at_that_power_factor_per_cm3": {"300 K": 3e+20, "600 K": 7e+20, "900 K": 1e+21}, "seebeck_coefficient_at_that_power_factor_microvolt_per_K": {"300 K": 128, "600 K": 146, "900 K": 167}, "gap_of_these_bands_eV": 0.55}, "ground_state": {"method": "r²SCAN", "program": "dft", "energy_above_hull_meV_per_atom": 0, "magnetic_order": "none"}, "notes_on_the_results": {"notes": ["The bands are r²SCAN's, corrected by a fit to HSE06's own levels at 34 k-points. Near the edges the fit misses a point that is left out of it by about 2 meV, on average.", "The bands have a gap of 0.55 eV, against a gap of 0.43 eV in r²SCAN with spin–orbit coupling. HSE06 places f bands only roughly, so these results would be unreliable if the narrow f bands of Th lay near a band edge, which this calculation doesn't tell.", "Within 0.3 eV of their top, the valence bands have maxima at a point near k = (0.37, 0, 0) (6 valleys), at H (one valley, shared by 5 bands of one spin, 0.17 eV lower) and at Γ (one valley, in one spin–orbit branch, 0.17 eV lower). Here k is in the reciprocal axes of the conventional cell. Valleys with a barrier of under 15 meV between them count as one. Where the coupling parts the spins, a valley that is named for a point may lie beside it.", "The undoped crystal's own electrons and holes change the coefficient by 10 μV/K or more up to 10¹⁸ per cm³ at 600 K and up to 10¹⁹ at 900 K, and the second set's often at heavier doping and lower temperature too. Those values, of which some even have their sign reversed, hang on the gap, and on giving electrons and holes the same relaxation time.", "The highest power factor is sought among the dopings of 10¹⁷ to 10²¹ per cm³ that give the coefficient the carriers' own sign, and leave the Fermi level within 0.5 eV of the gap. At 900 K it is still rising at one of those limits.", "The remaining notes are on the crystal's structure and ground state.", "At its size, the gap in r²SCAN is typically 20 to 40% too narrow, by our tests, and can be under half the real one."]}, "run_times": {"this_property": ["r²SCAN+SOC single point with band energies, 5 runs (14 atoms, 4×4×4 k-mesh): from 10 s (bands at 8 k-points) to 85 s (bands at 56 k-points) on 16 vCPUs, summing to 2.5 min.", "Gaussian-process model of a hybrid's correction to the bands, 3 runs: 2 s each on 4 vCPUs (AMD EPYC), summing to 6 s.", "HSE06+SOC single point with band energies, 3 runs (14 atoms, 3×3×3 k-mesh, light settings): from 87 s (bands at 9 k-points) to 4.1 min (bands at 12 k-points) on 32 vCPUs, summing to 8.4 min.", "BoltzTraP2, band interpolation and Boltzmann transport (14 atoms, 24 bands, 104 irreducible k-points): 10 s on 4 vCPUs (AMD EPYC).", "BoltzTraP2, band interpolation and search for valleys (14 atoms, 24 bands, 104 irreducible k-points): 8 s on 4 vCPUs (AMD EPYC).", "Together these used 5.2 vCPU-hours."]}}